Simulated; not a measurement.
{"formula": "Bi4As2S3", "space_group": "P-3m1", "property": "one free layer's structure and bands, and the energy to peel it off the crystal", "method": {"name": "r²SCAN+rVV10, with HSE06 for the gap that is marked so", "program": "dft", "known_error": "In our tests its exfoliation energies lay within the wide scatter of measurements for three crystals and 35% under the one measurement for a fourth, the gaps of 11 monolayers were on average a fifth narrower than tunnelling spectra give on a substrate (which itself narrows them), and the ionisation energies of three dichalcogenides were within 0.15 eV of the usual values on a substrate, so that with the narrow gaps their affinities came out 0.4 to 0.6 eV too large, while wide-gap BN's ionisation energy was 1.5 eV too small. Those tests were all without HSE06."}, "notes": ["The layer's other figures leave out spin–orbit coupling.", "The shortest contact between the crystal's layers is S–S.", "The layer was relaxed with about 14 Å of vacuum between its images, keeping its symmetry, and wasn't tested for distortions or unstable vibrations. Its cell is converged to about 0.3% by its stress, with any steps made between relaxations in fixed cells.", "The space group and the ground state are the bulk crystal's, as are the sizes of the errors in the later notes, though their warnings about the method hold for the layer too.", "The remaining notes are on the crystal's structure and ground state.", "Without spin–orbit coupling, the gap in r²SCAN+rVV10 of a compound of Pb, Bi or Po can be far wider than the real one, as it is in PbTe and Bi₂Te₃.", "With spin–orbit coupling a gap in r²SCAN+rVV10 is usually too narrow, so it needn't be nearer the real one than the gap without."], "caution": "Some of these results are doubtful; see the notes after them.", "values": {"exfoliation_energy_meV_per_Å2": 18.2, "exfoliation_energy_meV_per_atom": 30, "layer_band_gap_eV": 0.81, "layer_gap_is_direct": false, "layer_least_direct_gap_eV": 1.07, "layer_valence_top_at": "a point 0.1 of the way from Γ to K", "layer_conduction_bottom_at": "Γ", "layer_band_gap_hse06_eV": 0.93, "layer_band_gap_with_spin_orbit_eV": 0.09, "layer_ionisation_energy_eV": 6.03, "layer_electron_affinity_eV": 5.23, "layer_magnetic_order": "none", "layer_thickness_between_outermost_nuclei_Å": 13.61, "layer_strain_when_freed_percent": -0.2, "layer_spacing_in_the_crystal_Å": 16.24, "shortest_contact_between_layers_Å": 3.57}, "structure": {"free_layer": {"layer_group_in_its_standard_setting": "p-3m1", "cell": {"a": 4.1, "b": 4.1, "gamma": 120.0}, "columns": ["element", "x", "y", "height_Å"], "atoms": [["Bi", 0.0, 0.0, -5.434], ["Bi", 0.3333, 0.6667, -1.833], ["Bi", 0.6667, 0.3333, 1.833], ["Bi", 0.0, 0.0, 5.434], ["As", 0.6667, 0.3333, -3.44], ["As", 0.3333, 0.6667, 3.44], ["S", 0.3333, 0.6667, -6.803], ["S", 0.0, 0.0, 0.0], ["S", 0.6667, 0.3333, 6.803]], "relaxed_in": "r²SCAN+rVV10"}, "bulk_crystal": {"cell": {"a": 4.109, "c": 16.236}, "sites": [["Bi", "2c", 0, 0, 0.334], ["Bi", "2d", "1/3", "2/3", 0.1126], ["As", "2d", "1/3", "2/3", 0.7886], ["S", "1a", 0, 0, 0], ["S", "2d", "1/3", "2/3", 0.418]], "relaxed_in": "r²SCAN+rVV10", "starting_structure": "a calculated one from the Alexandria database"}}, "ground_state": {"method": "r²SCAN+rVV10", "program": "dft", "energy_above_hull_meV_per_atom": 60, "magnetic_order": "none"}, "notes_on_the_results": {"notes": ["Where the edges lie is less sure than the gap, since other valleys may come close.", "In HSE06, by the DFT code, at the same positions and without spin–orbit coupling, the layer's gap is 0.93 eV, indirect by 0.29 eV. The crystal's gap in HSE06 is 0.91 eV.", "In the DFT code's r²SCAN+rVV10, the layer's gap is 0.09 eV with spin–orbit coupling and 0.81 eV without. The gaps alone don't show whether it has inverted the bands.", "The remaining notes are on the crystal's structure and ground state.", "The crystal's relaxation moved far from the starting structure."]}, "run_times": {"this_property": ["r²SCAN+rVV10 single point, 7 runs (9 atoms): from 8 s to 33 s (both of those: 192 k-points) on 4 vCPUs, summing to 2.2 min.", "r²SCAN+rVV10 single point (9 atoms, 192 k-points): 7 s on 16 vCPUs (AMD EPYC).", "r²SCAN+rVV10 relaxation in a fixed cell, 3 runs (9 atoms, 64 k-points, cell with vacuum): from 9 s (2 steps) to 23 s (3 steps) on 16 vCPUs, summing to 54 s.", "r²SCAN+rVV10 single point with band energies, 6 runs (9 atoms, 36 k-points, cell with vacuum): from 14 s (bands at 33 k-points) to 72 s (bands at 34 k-points) on 4 vCPUs, summing to 3.8 min.", "r²SCAN+rVV10 single point with band energies, 2 runs (9 atoms, 36 k-points, bands at 63 k-points, cell with vacuum): 13 to 24 s each on 16 vCPUs (Intel Xeon).", "HSE06 single point with band energies, 2 runs (9 atoms): 1.9 min (49 k-points, bands at 4 k-points, cell with vacuum) and 2.4 min (98 k-points, bands at 6 k-points) on 16 vCPUs (AMD EPYC).", "r²SCAN+rVV10+SOC single point with band energies, 2 runs (9 atoms, 25 k-points, cell with vacuum): 57 s (bands at 12 k-points) and 2.0 min (with a search for the band edges) on 16 vCPUs (AMD EPYC).", "Together these used 2.8 vCPU-hours."]}}